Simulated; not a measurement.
{"conductor": "NiSi (MnP type)", "space_group": "Pnma", "boundary": "(011) twin boundary", "disorientation_deg": 62, "guest": "Ru in place of Ni", "series": ["The resistance that guests add to the (011) twin boundary of NiSi (MnP type)", "The resistance that Ru adds to conductors' grain boundaries"], "method": "Landauer transmission at zero bias between two semi-infinite perfect crystals, from plane-wave PAW DFT in our DFT code, in r²SCAN, PBEsol and LAK (the meta-GGA of Lebeda, Aschebrock and Kümmel), all on one structure. The junction's potential comes from a slab of 140 atoms, with about 15 Å or more of each crystal, k-points that span 38 Å or more, a Gaussian smearing of 0.1 eV and no search for lower electronic states. Each crystal's potential comes from a bulk run of its own. The plane waves fade out smoothly around 480 eV in r²SCAN, 360 eV in PBEsol and 570 eV in LAK. The conductance per area, G, is averaged over the electrons' energies at 300 K, with the atoms at rest, and is summed over 773 inequivalent k-points in r²SCAN, which the program refined. With G₁ and G₂ the perfect crystals' ballistic conductances, the specific resistance is 1/G − (1/G₁ + 1/G₂)/2, a formula that takes the arriving electrons' directions to be randomised. 1 fΩ m² is 10⁻¹⁵ Ω m². Those sizes and methods are of the cell with 3.01 guests per nm². The clean boundary has the same cutoffs, in its own repeat.", "structure_found_by": "The clean boundary is flat, ordered and at 0 K. 854 trials on interatomic potentials, ranked by the learned potential PET-MAD, proposed its forms, at the crystal's own composition. r²SCAN relaxed the best in a periodic bicrystal, whose boundaries are about 14 Å apart, and this is the lowest that ended soundly, or the simplest that ties with it. It was then set between two perfect crystals at r²SCAN's lattice, which were held at the offset of that bicrystal's grains, and r²SCAN relaxed the 20 Å between them again, in a slab with about 7 Å or more of each. At 1.51 guests per nm², a learned potential proposed the guest's sites, r²SCAN relaxed 4 of them, and the lowest sound one was taken. Each denser cell starts from that site in a smaller repeat, with no new search, so it needn't be the lowest form at its coverage, and whether it would form wasn't calculated. Every cell was relaxed as a bicrystal with guests at one of its two boundaries, whose grains could part and slide, and then between perfect crystals as the clean one was. The guests are an ordered array, and not a random one. The dilute guest had no moment over 0.1 μB, so no cell has spin.", "tests": "On 15 ordered grain boundaries in 11 conductors, 25 Å of each crystal in the slab changed the resistance by at most 0.5%. Relaxing a region about 10 Å thicker around each of those boundaries changed its resistance by at most 2%. As a second code, SIESTA with TBtrans repeated 200 of our smaller ordered boundaries in PBEsol, on the same structures and by the same formula. Of those, 95 had a guest, and 183 were drawn at random. It gave no result on 2 more. Our DFT code's whole resistance differed from SIESTA's by a median 1.3%, and by at most 20%. In seven null tests, in which the guest was the host's own atom in a shaken supercell, the resistance came within 1.5% of the clean boundary's, and our margin for a real change is twice that. Without the refined run, what the guests add in the main method moved by a median 0.2% of the clean boundary's resistance, and by at most 3%, in 51 cells of 19 cases. A null test at copper's coherent twin was then 3.6% off, so without that run the margin is 7% at a boundary that reflects under a tenth.", "lab_check": "We found no usable measurement of what a known amount of an impurity adds to a boundary's resistance. On elemental metals' clean boundaries this method missed its lab check, as in earlier studies, since real polycrystals resisted up to several times as much.", "the_dilute_site": {"about": "In r²SCAN, PBEsol and RPBE, on r²SCAN's structures, scaled to each method's lattice, at a fixed length and at 0 K. A negative energy favours the boundary over the guest's lowest such site in the bulk. In 20 tests, twice the area moved such an energy by about 0.04 eV on average (3 to 6% of the mean size), and by 0.2 eV at most. The lab check above isn't of these energies.", "sort": "in place of Ni", "distance_from_the_boundary's_plane_A": 2.6, "segregation_energy_eV": {"r²SCAN": -0.07, "PBEsol": -0.08, "RPBE": -0.06}}, "by_coverage": [{"guests_per_nm2": 1.51, "guests'_spacing_along_their_rows_and_between_those_A": [8.3, 8.0], "doubts": ["Some of these results are doubtful; see the notes after them."], "results": {"r²SCAN": {"specific_resistance_fOhm_m2": 2.02, "conductance_per_fOhm_m2": 0.2634, "perfect_crystal's_ballistic_conductance_per_fOhm_m2": 0.563, "percent_of_channels_reflected": 53.2, "program's_estimate_of_the_k_sum's_error_in_the_conductance_percent": 0.8}, "PBEsol": {"specific_resistance_fOhm_m2": 1.95, "conductance_per_fOhm_m2": 0.27, "perfect_crystal's_ballistic_conductance_per_fOhm_m2": 0.57, "percent_of_channels_reflected": 52.7, "program's_estimate_of_the_k_sum's_error_in_the_conductance_percent": 0.7}, "LAK": {"specific_resistance_fOhm_m2": 2.08, "conductance_per_fOhm_m2": 0.2582, "perfect_crystal's_ballistic_conductance_per_fOhm_m2": 0.559, "percent_of_channels_reflected": 53.8, "program's_estimate_of_the_k_sum's_error_in_the_conductance_percent": 0.7}}, "clean_boundary's_specific_resistance_fOhm_m2": {"r²SCAN": 1.84, "PBEsol": 1.78, "LAK": 1.89}, "added_resistance_fOhm_m2": {"r²SCAN": 0.18, "PBEsol": 0.17, "LAK": 0.2}, "added_as_percent_of_the_clean": {"r²SCAN": 10, "PBEsol": 10, "LAK": 11}, "agreement": "All 3 methods with a value have it raise the resistance, by 10% to 11%.", "in_r²SCAN": {"guest's_neighbours_within_1.25_times_its_shortest_bonds_A": {"Si": [2.28, 2.33, 2.38, 2.39, 2.41, 2.43], "Ni": [2.7, 2.7, 2.78]}, "widening_over_the_clean_boundary_A": 0.02, "grains'_slide_from_the_start_A": 0.03, "largest_change_in_a_distance_under_3.5_A_from_the_start_A": 0.01, "guest's_Bader_charge_e": -1.1}, "notes_on_the_results": {"doubts": ["In r²SCAN and PBEsol and LAK this cell or the clean one lacks the second, refined self-consistent run, so their difference is less sure."]}}, {"guests_per_nm2": 3.01, "guests'_spacing_along_their_rows_and_between_those_A": [5.1, 6.5], "doubts": ["Some of these results are doubtful; see the notes after them."], "results": {"r²SCAN": {"specific_resistance_fOhm_m2": 2.27, "conductance_per_fOhm_m2": 0.2472, "perfect_crystal's_ballistic_conductance_per_fOhm_m2": 0.564, "percent_of_channels_reflected": 56.2, "program's_estimate_of_the_k_sum's_error_in_the_conductance_percent": 0.6}, "PBEsol": {"specific_resistance_fOhm_m2": 2.21, "conductance_per_fOhm_m2": 0.2526, "perfect_crystal's_ballistic_conductance_per_fOhm_m2": 0.571, "percent_of_channels_reflected": 55.7, "program's_estimate_of_the_k_sum's_error_in_the_conductance_percent": 0.7}, "LAK": {"specific_resistance_fOhm_m2": 2.32, "conductance_per_fOhm_m2": 0.2436, "perfect_crystal's_ballistic_conductance_per_fOhm_m2": 0.56, "percent_of_channels_reflected": 56.5, "program's_estimate_of_the_k_sum's_error_in_the_conductance_percent": 0.6}}, "clean_boundary's_specific_resistance_fOhm_m2": {"r²SCAN": 1.84, "PBEsol": 1.78, "LAK": 1.89}, "added_resistance_fOhm_m2": {"r²SCAN": 0.43, "PBEsol": 0.43, "LAK": 0.44}, "added_as_percent_of_the_clean": {"r²SCAN": 24, "PBEsol": 24, "LAK": 23}, "agreement": "All 3 methods with a value have it raise the resistance, by 23% to 24%.", "in_r²SCAN": {"guest's_neighbours_within_1.25_times_its_shortest_bonds_A": {"Si": [2.27, 2.33, 2.38, 2.4, 2.41, 2.43], "Ni": [2.65, 2.66, 2.77]}, "widening_over_the_clean_boundary_A": 0.03, "grains'_slide_from_the_start_A": 0.07, "largest_change_in_a_distance_under_3.5_A_from_the_start_A": 0.06, "guest's_Bader_charge_e": -1.08}, "notes_on_the_results": {"doubts": ["In r²SCAN and PBEsol and LAK this cell or the clean one lacks the second, refined self-consistent run, so their difference is less sure."]}}], "the_boundary": {"about": "In r²SCAN, for the clean boundary in the periodic bicrystal. A bond joins unlike atoms within 2.94 Å. An atom is disturbed if its neighbours lie, as a root mean square, over a tenth of the shortest bond from their places in either grain.", "lattice_constants_A": [5.111, 3.345, 5.569], "energy_J_m2": 0.279, "excess_volume_A3_per_A2": 0.04, "repeat's_area_A2": 33.2, "the_boundary's_plane_is": "a glide plane", "disturbed_atoms_per_nm2": 12.0, "net_bonds_missing_per_nm2": 0.0, "shortest_distances_A": {"bicrystal": {"Ni–Ni": 2.6, "Ni–Si": 2.22, "Si–Si": 2.59}, "bulk": {"Ni–Ni": 2.64, "Ni–Si": 2.26, "Si–Si": 2.65}}}, "structure_at_3.01_guests_per_nm2": {"guest's_place_among_the_atoms_between_counted_from_0": 21, "repeat_in_the_plane_A": [[5.111, 0.0, 0.0], [0.0, 6.4961, 0.0]], "lower_crystal": {"fills_the_heights_below_A": 4.318, "vectors_A": [[5.111, 0.0, 0.0], [0.0, 6.4961, 0.0], [0.0, 1.7221, 2.8673]], "atoms_A": [["Ni", 3.874, 1.16, 8.443], ["Ni", 6.351, 4.408, 8.443], ["Ni", 8.906, 3.825, 8.794], ["Ni", 6.429, 0.577, 8.794], ["Si", 4.748, 4.051, 6.707], ["Si", 5.476, 2.525, 9.574], ["Si", 8.032, 0.934, 10.53], ["Si", 7.304, 2.46, 7.663]]}, "atoms_between_A": [["Si", 2.924, 3.973, 4.797], ["Si", 2.195, 0.722, 4.796], ["Ni", 3.873, 5.919, 5.589], ["Ni", 1.242, 2.67, 5.571], ["Ni", 3.796, 2.089, 5.925], ["Ni", 1.321, 5.331, 5.921], ["Si", 0.368, 0.785, 6.697], ["Si", 4.755, 4.032, 6.706], ["Si", 2.188, 2.416, 7.66], ["Si", 2.922, 5.663, 7.675], ["Ni", 3.872, 1.12, 8.429], ["Ni", 1.24, 4.359, 8.449], ["Ni", 3.801, 3.771, 8.776], ["Ni", 1.314, 0.534, 8.777], ["Si", 0.371, 2.47, 9.582], ["Si", 4.744, 5.728, 9.592], ["Si", 2.907, 0.867, 10.523], ["Si", 2.209, 4.129, 10.532], ["Ni", 3.879, 2.784, 11.279], ["Ni", 1.229, 6.058, 11.325], ["Ni", 1.363, 2.248, 11.67], ["Ru", 3.779, 5.503, 11.78], ["Si", 4.838, 0.984, 12.424], ["Si", 0.337, 4.118, 12.444], ["Si", 2.96, 2.472, 13.418], ["Si", 2.122, 5.664, 13.476], ["Ni", 3.829, 0.445, 14.352], ["Ni", 1.285, 1.114, 14.405], ["Ni", 1.275, 3.7, 14.421], ["Ni", 3.818, 4.351, 14.454], ["Si", 4.698, 2.411, 15.325], ["Si", 0.393, 5.68, 15.349], ["Si", 2.849, 0.875, 16.325], ["Si", 2.267, 4.134, 16.363], ["Ni", 1.219, 2.208, 17.062], ["Ni", 3.894, 5.456, 17.083], ["Ni", 3.796, 2.745, 17.455], ["Ni", 1.317, 6.012, 17.462], ["Si", 0.349, 4.071, 18.23], ["Si", 4.765, 0.827, 18.231], ["Si", 2.184, 2.414, 19.168], ["Si", 2.92, 5.663, 19.181], ["Ni", 1.239, 0.47, 19.968], ["Ni", 3.867, 3.712, 19.968], ["Ni", 3.791, 1.049, 20.316], ["Ni", 1.315, 4.293, 20.318], ["Si", 4.749, 5.599, 21.091], ["Si", 0.362, 2.347, 21.093], ["Si", 2.186, 0.706, 22.053], ["Si", 2.917, 3.954, 22.052], ["Ni", 1.237, 5.252, 22.838], ["Ni", 3.869, 2.008, 22.835], ["Ni", 1.313, 2.592, 23.176], ["Ni", 3.792, 5.842, 23.171], ["Si", 4.742, 3.895, 23.961], ["Si", 0.362, 0.645, 23.961]], "upper_crystal": {"fills_the_heights_above_A": 24.44, "vectors_A": [[-5.111, 0.0, 0.0], [0.0, -6.4961, 0.0], [0.0, -1.7221, 2.8673]], "atoms_A": [["Ni", 1.237, 5.277, 22.831], ["Ni", -1.24, 2.029, 22.831], ["Ni", -3.796, 2.612, 23.181], ["Ni", -1.319, 5.86, 23.181], ["Si", 0.362, 2.386, 21.095], ["Si", -0.366, 3.912, 23.962], ["Si", -2.921, 5.503, 24.918], ["Si", -2.194, 3.977, 22.05]]}}, "run_times": ["r²SCAN relaxation between two leads, in our DFT code (96 atoms): 15 s on one H200.", "r²SCAN relaxation of a bicrystal and its third vector, in our DFT code, 4 runs (80 to 160 atoms): 22 to 270 s each on 32 vCPUs (AMD EPYC, Intel Xeon).", "r²SCAN relaxation between two leads, in our DFT code, 2 runs (96 to 192 atoms): 78 to 350 s each on 32 vCPUs (AMD EPYC).", "r²SCAN transmission in our DFT code, 3 runs (140 to 280 atoms): 1,315 to 9,160 s each on 32 vCPUs (AMD EPYC, Intel Xeon).", "PBEsol transmission in our DFT code, 3 runs (140 to 280 atoms): 1,301 to 8,434 s each on 32 vCPUs (AMD EPYC 9755, Intel Xeon).", "LAK transmission in our DFT code, in which at least one calculation stopped for want of memory (280 atoms): 1,043 s on 32 vCPUs (Intel Xeon).", "LAK transmission in our DFT code, 2 runs (140 to 280 atoms): 76 to 392 s each on one H100.", "LAK transmission in our DFT code (140 atoms): 1,700 s on 32 vCPUs (AMD EPYC)."]}